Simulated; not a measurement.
{"title": "Te (adatom) + Si (top layer) → Te (top layer) + Si (adatom), on Si(001)-2×1, strained by −1.5% in its plane, with its path", "sort": "an adatom's exchange into the top layer", "process": "epitaxy on Si from the vapour, or its doping, pretreatment or contamination", "equation": "Te (adatom) + Si (top layer) → Te (top layer) + Si (adatom)", "surface": "Si(001)-2×1, strained by −1.5% in its plane: rows of dimers, eight to a cell. It is clean. Before the step it holds one adatom, in the lowest place that was found outside the top layer. The displaced atom ends wherever the lowest path that was found leaves it, which needn't be its own lowest place.", "series": [{"series": "an adatom's exchange into the top layer, as the dopant changes (crystal: Si; face: (001)-2×1; cover: none; strain: strained by −1.5% in its plane)", "what_changes": "the dopant", "here": "Te"}, {"series": "an adatom's exchange into the top layer, as the strain changes (dopant: Te; crystal: Si; face: (001)-2×1; cover: none)", "what_changes": "the strain", "here": "strained by −1.5% in its plane"}], "method": {"slab": "The slab has 7 atomic layers, and was built, before its strain, at the bulk's r²SCAN+rVV10 lattice constants. Its lowest two layers are held, as is the underside's ending of H. The top's reconstruction and cover were chosen, and weren't tested against others. For this record DFT relaxed all but the 64 held atoms of the slab's 145 (Si₁₁₂H₃₂Te), in a periodic cell of 15.14 by 15.14 Å at 90° (2.29 nm²) that is 25 Å high.", "dft": "Plane-wave PAW DFT in our DFT code, with a cutoff of 510 eV (around which the plane waves fade out), the single k-point (0.25, 0.25), Gaussian smearing of 0.02 eV and a dipole correction. Structures were converged on r²SCAN+rVV10's own forces, to 0.03 eV/Å unless a doubt says otherwise, by our optimiser, in which a learned potential only chooses the next point. Each energy is then a single point with a search for lower electronic states, magnetic ones included. The values in HSE06-D3(BJ), rev-vdW-DF2 and RPBE are such single points on r²SCAN+rVV10's structures, and not those methods' own minima or saddles. RPBE has no dispersion term, so can put a state that dispersion binds, as it does a large adsorbed molecule, far too high.", "search": "Paths were searched with the potential PET-MAD (PET-MAD-S 1.6, learned from r²SCAN without spin), with D3(BJ) added. It relaxed 32 chains of images to 8 given ends, and found 31 paths, repeats included. 7 of the lowest paths were then tried in DFT. The record gives one that runs downhill from the gas if there is one, and otherwise the lowest, preferring those without side reactions. Each saddle has a negative curvature in DFT, and was followed down on both sides. A lower path, or another reaction altogether, may exist.", "zero_point_terms": "They are harmonic, from the vibrations of 5 atoms at and around the reacting bonds, with all the others held. Each is for r²SCAN+rVV10's own states, and needn't suit a method whose value is between others. ", "warnings": "The optimiser's points go through the program's interface for dynamics, which can warn of a trajectory's energy whenever the search jumps to an unrelated structure. A real change of electronic state at a given structure shows against its single point, and is then listed as a doubt."}, "known_errors": ["This sort of step hasn't been checked against measurements. Where 17 of our saddles' energies from the gas were set against experiments, mostly for small molecules on silicon and metals, r²SCAN+rVV10 was off by 0.38 eV on average (70% of their mean size), and too low in 16. On the same structures the error was 0.30 eV (55%) in rev-vdW-DF2, 0.28 eV (51%) in RPBE.", "In 94 random steps of this kind, a second search with two to four times the tries found a path more than 0.1 eV lower, or one with no barrier, in 6, where barriers averaged 1.0 eV. Six slower ones hadn't ended, and neither search can find a mechanism that wasn't among its routes.", "On our structures, mostly of non-metals, VASP's single points repeated 133 of r²SCAN+rVV10's barriers to 0.008 eV on average (1% of their mean size), and 159 reaction energies to 0.012 eV (1%). A finer k-mesh moved such values by under 0.01 eV on average (under 1%), and by 0.17 eV at most.", "Energies are electronic ones, extrapolated to no smearing, with no zero-point, thermal or entropy terms and no spin–orbit coupling. They hold for this slab and coverage, and the slab's size wasn't varied for this case."], "doubts": ["Some of these results are doubtful; see the notes after them."], "reacting_bonds": {"site_and_mechanism": "the Te adatom takes a top Si atom's place, and pushes it out onto the surface"}, "outcome": "5 saddles were found on the path.", "values": [{"quantity": "barrier", "definition": "The energy of saddle 3 less that of the surface before the step. It's the path's largest rise from a minimum to a later saddle.", "eV": {"r²SCAN+rVV10": 1.93, "HSE06-D3(BJ)": 1.99, "rev-vdW-DF2": 1.64, "RPBE": 1.73}, "agreement": "The slab's 3 methods with dispersion span 0.35 eV, or 18% of r²SCAN+rVV10's value.", "zero_point_term_to_add_eV": {"r²SCAN+rVV10": -0.04}}, {"quantity": "reverse barrier", "definition": "The energy of saddle 3 less that of the path's end. It's the largest such rise on the way back from the path's end.", "eV": {"r²SCAN+rVV10": 1.13, "HSE06-D3(BJ)": 1.23, "rev-vdW-DF2": 1.04, "RPBE": 0.99}, "agreement": "The slab's 3 methods with dispersion span 0.19 eV, or 17% of r²SCAN+rVV10's value.", "zero_point_term_to_add_eV": {"r²SCAN+rVV10": -0.01}}, {"quantity": "reaction energy", "definition": "The energy of the path's end less that of the surface before the step. It's negative where the step releases energy. The product is the minimum in which this path ends, and may not be the lowest.", "eV": {"r²SCAN+rVV10": 0.8, "HSE06-D3(BJ)": 0.76, "rev-vdW-DF2": 0.6, "RPBE": 0.74}, "agreement": "The slab's 3 methods with dispersion agree on the sign, and span 0.20 eV, or 25% of r²SCAN+rVV10's value. RPBE, without dispersion, has the same sign as r²SCAN+rVV10.", "zero_point_term_to_add_eV": {"r²SCAN+rVV10": -0.03}}, {"quantity": "reaction energy to the lowest product found", "definition": "The same equation's energy, to the lowest product found, which DFT relaxed from a like state that this or another case had reached on the same face. This case's series take this value. In it Si11 is bonded to Si12, Si16 and Si28; Te145 is bonded to Si23, Si27 and Si12.", "eV": {"r²SCAN+rVV10": 0.34, "HSE06-D3(BJ)": 0.29, "rev-vdW-DF2": 0.25, "RPBE": 0.42}, "agreement": "The slab's 3 methods with dispersion agree on the sign, and span 0.09 eV, or 26% of r²SCAN+rVV10's value. RPBE, without dispersion, has the same sign as r²SCAN+rVV10."}], "rate_constants": {"about": "log₁₀ of rates in s⁻¹ over one saddle at one site, by harmonic transition-state theory. Each takes its method's energies, and r²SCAN+rVV10's quantum vibrations of the atoms that the zero-point terms cover, with those under 50 cm⁻¹ raised to that. The spread is that of the methods with dispersion. It isn't the whole error, since tunnelling, other paths, anharmonic motion and the other atoms' entropy are left out. None is given where a barrier is too low for the theory, or from a molecule that the method binds by under 3kT. They haven't been checked against measurements, and aren't rates of growth or etching.", "tables": [{"of": "From the surface before the step over saddle 3. ", "rates": [{"celsius": 400, "log10_per_second": {"r²SCAN+rVV10": -1.4, "HSE06-D3(BJ)": -1.8, "rev-vdW-DF2": 0.8, "RPBE": 0.1}, "spread_in_decades": 2.6}, {"celsius": 600, "log10_per_second": {"r²SCAN+rVV10": 1.9, "HSE06-D3(BJ)": 1.6, "rev-vdW-DF2": 3.6, "RPBE": 3.1}, "spread_in_decades": 2.0}, {"celsius": 800, "log10_per_second": {"r²SCAN+rVV10": 4.0, "HSE06-D3(BJ)": 3.7, "rev-vdW-DF2": 5.3, "RPBE": 4.9}, "spread_in_decades": 1.6}, {"celsius": 1000, "log10_per_second": {"r²SCAN+rVV10": 5.4, "HSE06-D3(BJ)": 5.2, "rev-vdW-DF2": 6.5, "RPBE": 6.2}, "spread_in_decades": 1.3}]}, {"of": "Backwards from the path's end over saddle 3. ", "rates": [{"celsius": 400, "log10_per_second": {"r²SCAN+rVV10": 4.2, "HSE06-D3(BJ)": 3.5, "rev-vdW-DF2": 4.9, "RPBE": 5.3}, "spread_in_decades": 1.4}, {"celsius": 600, "log10_per_second": {"r²SCAN+rVV10": 6.2, "HSE06-D3(BJ)": 5.6, "rev-vdW-DF2": 6.6, "RPBE": 7.0}, "spread_in_decades": 1.0}, {"celsius": 800, "log10_per_second": {"r²SCAN+rVV10": 7.4, "HSE06-D3(BJ)": 6.9, "rev-vdW-DF2": 7.8, "RPBE": 8.0}, "spread_in_decades": 0.9}, {"celsius": 1000, "log10_per_second": {"r²SCAN+rVV10": 8.2, "HSE06-D3(BJ)": 7.8, "rev-vdW-DF2": 8.5, "RPBE": 8.8}, "spread_in_decades": 0.7}]}]}, "notes": ["Where two minima follow each other on the path, the saddle between them wasn't located. They can differ in conformation or in bonding.", "HSE06-D3(BJ)'s values are less sure, since the program warned of the surface before the step, saddle 1, saddle 2, saddle 3, saddle 4, saddle 5 and the path's end (dispersion reference change)."], "states": {"about": "All of these are r²SCAN+rVV10's, unless a key names another method. An atom's number is its place in the cell, and a bonded neighbour is any atom within about 1.3 times the sum of the covalent radii, which at a saddle can be a mere contact. Energies count from the surface before the step, with any arriving gas far away. An imaginary wavenumber is from DFT's curvature along a direction that the optimiser's model gave, so its size is a lower limit. Bader's charges are left out where their basins were doubtful, and on a slab with covalent bonds between like atoms, where their signs can mislead. Löwdin's are on another scale, and are too positive by the electrons that their orbitals miss, as their mean shows. A slab's gap and edges are those of the whole thin slab at its k-points, surface states and underside included, so they aren't the material's own. Those points omit Γ, so they can overstate even the slab's gap, and serve only to compare states. The dipole is the whole cell's, and is positive where its positive end is on top.", "in_order": [{"state": "the surface before the step", "is": "a minimum", "energy_eV": 0.0, "bonded_neighbours_Å": {"Si15": "Si16 2.33, Si27 2.34, Si31 2.34, Te145 2.54", "Te145": "Si16 2.50, Si15 2.54"}, "loewdin_charges_e": {"Si15": 0.1, "Te145": 0.0, "mean of all atoms": 0.04}, "gap_eV": {"r²SCAN+rVV10": 0.78, "HSE06-D3(BJ)": 1.17}, "band_edges_from_the_vacuum_eV": {"r²SCAN+rVV10": {"highest_filled": -5.38, "lowest_empty": -4.6}, "HSE06-D3(BJ)": {"highest_filled": -5.56, "lowest_empty": -4.39}}, "dipole_e_Å": -0.25}, {"state": "the path's start", "is": "a minimum", "energy_eV": 0.0}, {"state": "saddle 1", "is": "a saddle", "energy_eV": 1.04, "imaginary_wavenumber_per_cm": 83, "bonded_neighbours_Å": {"Si15": "Si31 2.31, Si16 2.33, Si27 2.36, Te145 2.62", "Te145": "Si15 2.62, Si3 2.77, Si16 2.88"}, "loewdin_charges_e": {"Si15": 0.12, "Te145": 0.1, "mean of all atoms": 0.04}, "gap_eV": {"r²SCAN+rVV10": 0.52, "HSE06-D3(BJ)": 0.78}, "dipole_e_Å": -0.22, "other_bonds_since_the_reactants": "Si3–Te145 formed"}, {"state": "intermediate 1", "is": "a minimum", "energy_eV": 0.5, "other_bonds_since_the_reactants": "Si3–Te145 formed, and Si16–Te145 parted"}, {"state": "saddle 2", "is": "a saddle", "energy_eV": 1.52, "imaginary_wavenumber_per_cm": 90, "bonded_neighbours_Å": {"Si15": "Si27 2.34, Si16 2.36, Si31 2.62, Te145 2.45", "Te145": "Si15 2.45, Si31 2.70, Si3 3.09"}, "loewdin_charges_e": {"Si15": 0.18, "Te145": 0.15, "mean of all atoms": 0.04}, "gap_eV": {"r²SCAN+rVV10": 0.37, "HSE06-D3(BJ)": 0.7}, "dipole_e_Å": -0.24, "other_bonds_since_the_reactants": "Si3–Te145 and Si31–Te145 formed, and Si16–Te145 parted"}, {"state": "intermediate 2", "is": "a minimum", "energy_eV": 1.38, "other_bonds_since_the_reactants": "Si31–Te145 formed, and Si16–Te145 parted"}, {"state": "saddle 3", "is": "a saddle", "energy_eV": 1.93, "imaginary_wavenumber_per_cm": 107, "bonded_neighbours_Å": {"Si15": "Si11 2.39, Si27 2.40, Si16 2.40, Te145 2.49", "Te145": "Si15 2.49, Si31 2.59"}, "loewdin_charges_e": {"Si15": 0.12, "Te145": 0.03, "mean of all atoms": 0.04}, "gap_eV": {"r²SCAN+rVV10": 0.6, "HSE06-D3(BJ)": 0.95}, "dipole_e_Å": -0.3, "other_bonds_since_the_reactants": "Si11–Si15, Si23–Si27 and Si31–Te145 formed, and Si15–Si31 and Si16–Te145 parted"}, {"state": "intermediate 3", "is": "a minimum", "energy_eV": 1.4, "other_bonds_since_the_reactants": "Si11–Si15, Si23–Si27 and Si31–Te145 formed, and Si11–Si23, Si15–Si27, Si15–Si31 and Si16–Te145 parted"}, {"state": "saddle 4", "is": "a saddle", "energy_eV": 1.85, "imaginary_wavenumber_per_cm": 104, "bonded_neighbours_Å": {"Si15": "Si16 2.29, Si11 2.40, Si27 2.80, Te145 2.53", "Te145": "Si15 2.53, Si31 2.58, Si27 2.89"}, "loewdin_charges_e": {"Si15": 0.17, "Te145": 0.16, "mean of all atoms": 0.04}, "gap_eV": {"r²SCAN+rVV10": 0.64, "HSE06-D3(BJ)": 0.99}, "dipole_e_Å": -0.23, "other_bonds_since_the_reactants": "Si11–Si15, Si27–Te145 and Si31–Te145 formed, and Si11–Si23, Si15–Si31 and Si16–Te145 parted"}, {"state": "intermediate 4", "is": "a minimum", "energy_eV": 1.36, "other_bonds_since_the_reactants": "Si12–Si15, Si15–Si28, Si27–Te145 and Si31–Te145 formed, and Si15–Si27, Si15–Si31 and Si16–Te145 parted"}, {"state": "intermediate 5", "is": "a minimum", "energy_eV": 1.43, "other_bonds_since_the_reactants": "Si12–Si15, Si15–Si28, Si27–Te145 and Si31–Te145 formed, and Si15–Si27, Si15–Si31, Si15–Te145 and Si16–Te145 parted"}, {"state": "saddle 5", "is": "a saddle", "energy_eV": 1.52, "imaginary_wavenumber_per_cm": 100, "bonded_neighbours_Å": {"Si15": "Si12 2.28, Si16 2.32, Si28 2.60, Si11 2.87", "Te145": "Si31 2.52, Si27 2.54"}, "loewdin_charges_e": {"Si15": 0.21, "Te145": -0.02, "mean of all atoms": 0.04}, "gap_eV": {"r²SCAN+rVV10": 0.61, "HSE06-D3(BJ)": 0.95}, "dipole_e_Å": -0.26, "other_bonds_since_the_reactants": "Si11–Si15, Si12–Si15, Si15–Si28, Si27–Te145 and Si31–Te145 formed, and Si15–Si27, Si15–Si31, Si15–Te145 and Si16–Te145 parted"}, {"state": "the path's end", "is": "a minimum", "energy_eV": 0.8, "bonded_neighbours_Å": {"Si15": "Si12 2.27, Si11 2.32", "Te145": "Si27 2.59, Si31 2.60, Si16 2.72"}, "loewdin_charges_e": {"Si15": 0.11, "Te145": 0.27, "mean of all atoms": 0.04}, "gap_eV": {"r²SCAN+rVV10": 0.6, "HSE06-D3(BJ)": 0.96}, "dipole_e_Å": -0.24, "other_bonds_since_the_reactants": "Si11–Si15, Si12–Si15, Si27–Te145 and Si31–Te145 formed, and Si15–Si16, Si15–Si27, Si15–Si31 and Si15–Te145 parted"}]}, "structures": {"about": "Positions in Å of the reacting groups and the atoms that hold them, with the vacuum along +z. The slab is periodic in its plane, so two bonded atoms may be printed a cell apart. The minima and saddles are r²SCAN+rVV10's.", "the path's start": "Si3 8.09 15.14 15.42; Si11 8.09 7.56 15.42; Si12 10.30 7.52 14.66; Si15 8.21 11.35 14.93; Si16 10.55 11.36 14.96; Si27 7.67 9.33 13.89; Si28 11.28 9.45 13.85; Si31 7.66 13.37 13.89; Te145 9.39 11.36 17.18", "saddle 1": "Si3 8.22 14.97 15.23; Si11 8.14 7.57 15.44; Si12 10.35 7.57 14.67; Si15 8.39 11.47 14.85; Si16 10.69 11.43 15.17; Si27 7.66 9.39 14.01; Si28 11.32 9.50 13.92; Si31 7.68 13.32 13.65; Te145 8.99 12.93 16.94", "saddle 2": "Si3 8.22 15.27 15.25; Si11 8.17 7.66 15.37; Si12 10.37 7.56 14.61; Si15 8.58 11.25 14.97; Si16 10.90 11.26 15.44; Si27 7.71 9.42 13.81; Si28 11.27 9.55 13.84; Si31 7.61 13.42 13.86; Te145 7.11 12.61 16.38", "saddle 3": "Si3 8.10 15.38 15.31; Si11 8.47 7.89 15.83; Si12 10.54 7.59 14.66; Si15 8.75 10.23 15.45; Si16 10.98 11.14 15.43; Si27 7.78 9.01 13.62; Si28 11.43 9.53 13.81; Si31 7.52 13.49 13.99; Te145 6.99 11.91 15.97", "saddle 4": "Si3 8.12 15.27 15.34; Si11 8.52 8.14 15.94; Si12 10.49 7.67 14.69; Si15 9.33 10.39 15.84; Si16 11.36 11.36 15.37; Si27 7.70 9.16 13.93; Si28 11.45 9.57 13.87; Si31 7.61 13.51 13.85; Te145 7.11 11.54 15.45", "saddle 5": "Si3 8.13 15.15 15.32; Si11 8.27 7.76 15.38; Si12 10.66 7.49 14.84; Si15 10.53 9.33 16.17; Si16 11.69 11.15 15.31; Si27 7.64 9.44 13.84; Si28 11.28 9.46 13.68; Si31 7.61 13.36 13.86; Te145 7.46 11.40 15.45", "the path's end": "Si3 8.15 15.14 15.35; Si11 8.21 7.61 15.19; Si12 10.80 7.53 15.00; Si15 9.69 8.66 16.64; Si16 10.85 11.27 15.49; Si27 7.63 9.40 13.80; Si28 11.27 9.53 13.88; Si31 7.69 13.40 13.82; Te145 8.13 11.38 15.40"}, "notes_on_the_results": {"doubts": ["The program warned of the lowest product in HSE06-D3(BJ) (dispersion reference change)."]}, "run_times": ["relaxations with the learned potential PET-MAD and D3(BJ), 5 runs (145 atoms): 92 to 228 s each on 8 vCPUs (AMD EPYC).", "r²SCAN+rVV10 relaxation in our DFT code, with the learned potential PET-MAD choosing the steps, 8 runs (145 atoms): 44 to 168 s each on 16 vCPUs (AMD EPYC).", "r²SCAN+rVV10 single point in our DFT code, with a search for lower electronic states, 20 runs (145 atoms): 120 to 388 s each on 16 vCPUs (AMD EPYC, Intel Xeon).", "search for the step's paths with the learned potential PET-MAD and D3(BJ) (145 atoms): 8,382 s on 16 vCPUs (AMD EPYC).", "r²SCAN+rVV10 search for saddles and their ends in our DFT code, with the learned potential PET-MAD choosing the steps (145 atoms): 4,063 s on 16 vCPUs (AMD EPYC).", "rev-vdW-DF2 single point in our DFT code, with a search for lower electronic states, 2 runs (145 atoms): 63 to 90 s each on 16 vCPUs (AMD EPYC).", "RPBE single point in our DFT code, with a search for lower electronic states, 2 runs (145 atoms): 53 to 164 s each on 16 vCPUs (AMD EPYC).", "HSE06-D3(BJ) single point in our DFT code, with a search for lower electronic states (145 atoms): 987 s on 16 vCPUs (AMD EPYC 9755).", "HSE06-D3(BJ) single point in our DFT code, with a search for lower electronic states (145 atoms): 19 s on one H200.", "rev-vdW-DF2 single points on 6 structures in our DFT code, with a search for lower electronic states (145 atoms): 374 s on 16 vCPUs (AMD EPYC).", "RPBE single points on 6 structures in our DFT code, with a search for lower electronic states (145 atoms): 318 s on 16 vCPUs (AMD EPYC).", "HSE06-D3(BJ) single points on 6 structures in our DFT code, with a search for lower electronic states (145 atoms): 122 s on one H200.", "r²SCAN+rVV10 force constants by finite differences in our DFT code, 7 runs (145 atoms): 261 to 492 s each on 16 vCPUs (AMD EPYC, Intel Xeon)."]}